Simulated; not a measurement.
{"formula": "KSn2Cl5", "space_group": "I4/mcm", "property": "surface energy and band edges", "of": {"face": "(1 0 2)", "termination": "Sn, with Cl at 0.34 Å beneath it as cut"}, "method": {"name": "r²SCAN+rVV10 on a slab, with HSE06 for the band edges that are marked so", "program": "dft", "known_error": "In our tests on ten faces, ionisation energies were on average 0.4 eV off in HSE06 and 0.8 in r²SCAN, and up to 1.1 and 1.7 too low (MgO), and seven faces' affinities 0.3 and 0.4 eV off on average, and up to 0.9 and 1.2; the surface energy is untested."}, "notes": ["The slab is bare and stoichiometric. A learned potential (PET-OMat) chose its cut and starting positions, from which r²SCAN+rVV10 relaxed it, with its middle held. A reconstruction may have been missed.", "The values leave out spin–orbit coupling.", "The remaining notes are on the crystal's structure and ground state.", "The gap of a halide in r²SCAN+rVV10 is typically 25 to 35% too narrow, by our tests."], "values": {"surface_energy_J_per_m2": 0.2, "ionisation_energy_eV": 6.26, "electron_affinity_eV": 3.1, "ionisation_energy_hse06_eV": 6.61, "electron_affinity_hse06_eV": 2.87, "gap_at_face_eV": 3.16, "tensile_surface_stress_averaged_over_directions_N_per_m": 0.1, "outer_atoms_move_out_from_slab_middle_A": {"Sn": -0.39}}, "structure": {"cell": {"a": 7.92, "c": 13.712}, "sites": [["K", "4a", 0, 0, 0.25], ["Sn", "8h", 0.1723, 0.6723, 0], ["Cl", "4c", 0, 0, 0], ["Cl", "16l", 0.168, 0.668, 0.3626]], "relaxed_in": "r²SCAN+rVV10", "starting_structure": "a calculated one from the Materials Project", "slab": {"atoms": 96, "thickness_A": 15.6, "surface_cell": {"a": 7.92, "b": 20.95, "gamma": 90.0}}}, "ground_state": {"method": "r²SCAN+rVV10", "program": "dft", "energy_above_hull_meV_per_atom": 0, "magnetic_order": "none"}, "notes_on_the_results": {"notes": ["The cut breaks 7.2 K–Cl (3.33 to 3.43 Å) and 4.8 Sn–Cl (2.60 to 2.93 Å) bonds per nm², besides 4.8 Sn–Cl (3.29 Å) contacts, for the two new faces together."]}, "run_times": {"this_property": ["The learned potential PET-OMat, first guess at the structure, which DFT may not use (16 atoms): 8 s on 4 vCPUs (AMD EPYC).", "The learned potential PET-OMat, screening and relaxations of candidate slabs, 3 runs (at most 128 atoms): from 87 s (1 face) to 8.7 min (13 faces) on 16 vCPUs (AMD EPYC), summing to 12 min.", "r²SCAN+rVV10 relaxation in a fixed cell, 8 runs (cell with vacuum): from 10 s (32 atoms, 9 k-points, 5 steps) to 1.7 min (64 atoms, 4 k-points, 8 steps) on 16 vCPUs, summing to 6.0 min.", "r²SCAN+rVV10 single point, 11 runs: from 13 s (32 atoms, 9 k-points, cell with vacuum) to 2.3 min (96 atoms, 6 k-points, cell with vacuum) on 16 vCPUs (Intel Xeon), summing to 7.3 min.", "r²SCAN+rVV10 single point, 4 runs: from 14 s (16 atoms, 30 k-points) to 48 s (32 atoms, 4 k-points, cell with vacuum) on 4 vCPUs (Intel Xeon), summing to 1.7 min.", "r²SCAN+rVV10 single point with band energies, 4 runs (cell with vacuum): from 47 s (48 atoms, 9 k-points, bands at 11 k-points) to 3.9 min (96 atoms, 6 k-points, bands at 17 k-points) on 16 vCPUs (Intel Xeon), summing to 10 min.", "r²SCAN+rVV10 single point with band energies (16 atoms, 16 k-points, bands at 1 k-point): 8 s on 4 vCPUs (Intel Xeon).", "HSE06 single point with band energies (16 atoms, 16 k-points, bands at 1 k-point): 20 s on 16 vCPUs (AMD EPYC).", "HSE06 single point, 4 runs (cell with vacuum): from 33 s (32 atoms, 4 k-points) to 1.9 min (64 atoms, 2 k-points) on 16 vCPUs, summing to 4.9 min.", "Together these used 11 vCPU-hours.", "These runs were for 4 cuts of its faces together."]}}